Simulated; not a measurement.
{"title": "Selective deposition: binding and first reactions of aniline on 4H-SiC(0001), with one H on each top Si atom", "notation": "A star marks what is bound to the surface.", "series": [{"series": "Selective deposition: aniline on each surface", "what_changes": "the surface"}, {"series": "Selective deposition: each inhibitor on 4H-SiC(0001), with one H on each top Si atom", "what_changes": "the inhibitor"}], "method": {"slab": "The slab was cut from the bulk crystal, with 4 bilayers and an H-capped back. The lowest bilayer and its H are held. For this record DFT relaxed all but the 36 held atoms of the slab's 120 (Si₄₈C₄₈H₂₄), in a periodic cell of 10.65 by 10.65 Å at 120° (0.98 nm²) that is 30 Å high.", "dft": "Plane-wave PAW DFT, with a cutoff of 510 eV (around which the plane waves fade out), the Γ point alone, Gaussian smearing of 0.01 eV and a dipole correction. Each gas is one molecule in a box, at the same cutoff. Structures were converged on r²SCAN+rVV10's own forces, to 0.03 eV/Å unless a doubt says otherwise, by our optimiser, in which a learned potential only chooses the next point. Each energy is then a single point with a search for lower electronic states, magnetic ones included. The values in HSE06-D3(BJ), optB88-vdW, rev-vdW-DF2 and ωB97M-V are such single points on r²SCAN+rVV10's structures, and not those methods' own minima or saddles.", "search_for_poses": "Poses of the whole molecule were proposed by the learned potential PET-MAD-S 1.6.0 and another learned potential, from 240 starts and by brief heating. DFT relaxed 6 of the lowest. The bound state is the lowest that stayed whole, of those and of the reactions' own starts, and a lower one may exist.", "search_for_reactions": "The sorts of reaction were chosen by rule, from the molecule's groups and the face's sites. Each was searched with the potential PET-MAD (PET-MAD-S 1.6, learned from r²SCAN without spin), with D3(BJ) added, from many docked starts at a few sites of each kind and from the lowest poses, by climbing from half-made bonds and by driving them. A second search with a learned potential proposed further paths. DFT followed the likeliest paths of the likeliest sorts, going by their tops and by how firmly their products are held. A product is its own path's, and a lower one may lie at another site. A saddle has a negative curvature in DFT, and was followed down on both sides. No barrier was searched for between the gas, the bound state and a path's own start. A lower path, or another reaction altogether, may exist.", "warnings": "The optimiser's points go through the program's interface for dynamics, which can warn of a trajectory's energy whenever the search jumps to an unrelated structure. A real change of electronic state at a given structure shows against its single point, and is then listed as a doubt.", "states": "All of these are r²SCAN+rVV10's, unless a key names another method. An atom's number is its place in the cell, and a bonded neighbour is any atom within about 1.3 times the sum of the covalent radii, which at a saddle can be a mere contact. Energies count from the surface before the step, with any arriving gas far away. An imaginary wavenumber is from DFT's curvature along a direction that the optimiser's model gave, so its size is a lower limit. A slab's gap and edges are those of the whole thin slab at its k-points, surface states and underside included, so they aren't the material's own. Where a molecule has no bound empty level, its LUMO is a state of its box. The dipole is the whole cell's, and is positive where its positive end is on top. Lists of vibrations hold the other atoms still, and so can give a smaller imaginary one. Positions are those of the molecule and the atoms that hold it, with the vacuum along +z."}, "known_errors": ["This method's transition states missed our check against measurements: r²SCAN+rVV10 put 18 of 19, mostly of small molecules on silicon and metals, lower against the gas than experiments do, and was off by 0.38 eV on average (76% of their mean size, or 3.7 decades in a rate at 250 °C), and rev-vdW-DF2 by 0.30 eV (59%). A second check judged r²SCAN+rVV10's mean errors by pass marks that we fixed beforehand. Its measurements are mostly of small molecules, and its desorptions mostly of weakly bound ones, near 200 K. The 55 free-energy barriers to desorption from metals were 22% off, mostly too high, which passes, but is no better than guessing one value for all (rev-vdW-DF2 was 30% off, mostly too low, and misses). Without Au and Ag r²SCAN+rVV10's error is 32%, which would miss. The 31 on bare oxides and graphite were 18% off, which passes (rev-vdW-DF2 was 29% off, and misses). The 20 prefactors of desorption were 1.5 decades off, mostly too high, which only just passes, but is no better than guessing one value for all. The 16 free-energy barriers to a first reaction on metals were 26% off, mostly too low, which misses (rev-vdW-DF2 was 26% off, mostly too low, and misses). The 14 free-energy barriers to a layer's decomposition on metals were 51% off, mostly too high, which misses, and is no better than guessing one value for all (rev-vdW-DF2 was 50% off, and misses). The worst was four times too high, in a perfect layer that left its fragments no free site, and 3 more layers gave no value. The 10 chances that a precursor reacts at a collision were 4.2 decades off, too high in 8, which misses, and is no better than guessing one value for all (rev-vdW-DF2 was 4.0 decades off, too high in 8, and misses). About half of those references are our estimates from the dose that saturates a face, whereas the calculation is for its best site. The 12 chances that H₂ or CH₄ reacts at a collision with a metal were 1.6 decades off, too high in 12, which passes (rev-vdW-DF2 was 1.0 decades off, too high in 10, and passes). The 43 full layers' densities were 27% off, which misses. On metals the outcome was right for 42 of 43 molecules that react on heating, and 18 of 27 that leave whole, which misses. Another 5 of its slowest cases hadn't ended. No rate was checked for a precursor of Mo, Ru or Hf, on a native oxide, or for any precursor on a layer.", "In r²SCAN+rVV10, 39 bound states moved by 0.02 eV on average (1% of the binding), and by 0.2 eV at most. The tops of 34 fastest reactions moved by 0.11 eV (11% of the barrier): four were lower by 0.1 to 0.5 eV, and three were higher, the worst by 0.8 and 1.2 eV. Once a slower reaction's top fell by 0.5 eV, which made it the fastest. Both searches share their potentials and their rules for sites, so they can miss the same path.", "Outside the rates, energies are electronic ones, extrapolated to no smearing, with no zero-point, thermal or entropy terms and no spin–orbit coupling. They hold for this slab and coverage, and the slab's size wasn't varied for this case.", "The face is one ideal slab, without steps, defects or impurities other than any that its description names, and it carries one such molecule in each cell.", "These are calculated steps on ideal slabs, and no forecast of whether or where a film grows, even where the methods agree. A rule that we built on such steps called 22 of 50 published cases of selective deposition rightly (44%), where always saying “no selectivity” gets 25."], "binding": {"value": {"quantity": "adsorption energy, which is negative where it binds. With its sign turned it's the barrier to desorption, if none lies in the way of adsorption", "eV": {"r²SCAN+rVV10": -0.46, "HSE06-D3(BJ)": -0.58, "optB88-vdW": -0.57, "rev-vdW-DF2": -0.43, "ωB97M-V": -0.57}, "agreement": "The slab's 5 methods with dispersion agree on the sign, and span 0.15 eV, or 33% of r²SCAN+rVV10's value."}, "relaxed_poses_above_the_lowest_in_r²SCAN+rVV10_eV": "0.00, 0.00, 0.00, 0.02, 0.06, 0.07. These are the relaxations' own energies, before any search for a lower magnetic state.", "held_by": "no bond or hydrogen bond, going by distances", "shortest_distances_Å": {"its C to the face's H": 2.81}, "states": {"the surface alone": {"bonded_neighbours_Å": {"H117": "Si93 1.49"}, "bader_charges_e": {"H117": -0.69}, "gap_eV": {"r²SCAN+rVV10": 2.84, "HSE06-D3(BJ)": 3.43}, "band_edges_from_the_vacuum_eV": {"r²SCAN+rVV10": {"highest_filled": -6.14, "lowest_empty": -3.3}, "HSE06-D3(BJ)": {"highest_filled": -6.51, "lowest_empty": -3.08}}, "dipole_e_Å": -1.05}, "the free molecule": {"bonded_neighbours_Å": {"N121": "H128 1.01, H129 1.01, C122 1.39", "C125": "H132 1.08, C126 1.39, C124 1.39", "C126": "H133 1.08, C127 1.39, C125 1.39"}, "bader_charges_e": {"N121": -1.15, "C125": -0.02, "C126": -0.01}, "homo_lumo_gap_eV": {"r²SCAN+rVV10": 4.29, "HSE06-D3(BJ)": 5.05}}, "the bound molecule": {"bonded_neighbours_Å": {"H117": "Si93 1.48", "N121": "H129 1.01, H128 1.01, C122 1.39", "C125": "H132 1.08, C124 1.39, C126 1.39", "C126": "H133 1.08, C127 1.39, C125 1.39"}, "bader_charges_e": {"H117": -0.68, "N121": -1.16, "C125": -0.02, "C126": -0.01, "sum over the atoms from the gas": 0.01}, "gap_eV": {"r²SCAN+rVV10": 1.99, "HSE06-D3(BJ)": 2.65}, "dipole_e_Å": -1.17}}, "vibrations": {"method": "r²SCAN+rVV10, harmonic, with imaginary wavenumbers written as negative", "moving_atoms": "C6H7N", "zero_point_energy_less_the_reactants_eV": 0.02, "wavenumbers_per_cm": [3652, 3548, 3184, 3162, 3156, 3141, 3139, 1651, 1637, 1618, 1527, 1498, 1380, 1362, 1309, 1196, 1176, 1134, 1064, 1048, 1013, 987, 970, 883, 835, 830, 764, 711, 633, 569, 535, 506, 417, 388, 328, 234, 79, 79, 59, 35, 26, 24]}, "positions_Å": "Si93 0.00 9.22 15.28; H117 0.00 9.22 16.76; N121 3.02 9.22 19.27; C122 1.63 9.22 19.24; C123 0.92 8.02 19.26; C124 -0.47 8.02 19.30; C125 -1.18 9.22 19.31; C126 -0.47 10.42 19.29; C127 0.91 10.42 19.25; H128 3.46 10.06 18.92; H129 3.46 8.39 18.93; H130 1.46 7.08 19.24; H131 -1.00 7.07 19.31; H132 -2.26 9.21 19.34; H133 -1.01 11.36 19.30; H134 1.45 11.37 19.24"}, "reactions": [{"sort": "coupling of its N–H with the face's Si–H, which frees H₂", "equation": "Si–H* + aniline → Si–NHPh* + H₂", "reacting_bonds": {"where_the_path's_search_began": "at a SiH bonded to three C, with that group's own hydrogen", "bonds_to_form": ["H119–H128", "N121–Si95"], "bonds_to_break": ["Si95–H119", "N121–H128"]}, "outcome": "One saddle was found on the path.", "values": [{"quantity": "barrier, from the bound molecule to the highest saddle", "eV": {"r²SCAN+rVV10": 2.05, "HSE06-D3(BJ)": 1.96, "optB88-vdW": 2.15, "rev-vdW-DF2": 2.02, "ωB97M-V": 2.19}, "agreement": "The slab's 5 methods with dispersion span 0.23 eV, or 11% of r²SCAN+rVV10's value."}, {"quantity": "energy of the highest saddle, from the reactants apart", "eV": {"r²SCAN+rVV10": 1.59, "HSE06-D3(BJ)": 1.38, "optB88-vdW": 1.57, "rev-vdW-DF2": 1.59, "ωB97M-V": 1.62}, "agreement": "The slab's 5 methods with dispersion agree on the sign, and span 0.24 eV, or 15% of r²SCAN+rVV10's value."}, {"quantity": "reaction energy with all the products on the surface, from the reactants apart", "eV": {"r²SCAN+rVV10": -0.33, "HSE06-D3(BJ)": -0.45, "optB88-vdW": -0.47, "rev-vdW-DF2": -0.33, "ωB97M-V": -0.48}, "agreement": "The slab's 5 methods with dispersion agree on the sign, and span 0.15 eV, or 45% of r²SCAN+rVV10's value."}, {"quantity": "reaction energy with the by-product in the gas, from the reactants apart", "eV": {"r²SCAN+rVV10": -0.29, "HSE06-D3(BJ)": -0.38, "optB88-vdW": -0.39, "rev-vdW-DF2": -0.27, "ωB97M-V": -0.41}, "agreement": "The slab's 5 methods with dispersion agree on the sign, and span 0.14 eV, or 48% of r²SCAN+rVV10's value."}, {"quantity": "desorption energy of the by-product, which includes the surface's relaxation afterwards, with no barrier searched for", "eV": {"r²SCAN+rVV10": 0.05, "HSE06-D3(BJ)": 0.07, "optB88-vdW": 0.08, "rev-vdW-DF2": 0.06, "ωB97M-V": 0.06}, "agreement": "The slab's 5 methods with dispersion agree on the sign, and span 0.03 eV, about a value near zero."}], "states": [{"state": "the path's start", "is": "a minimum", "energy_eV": -0.44, "lengths_Å": {"H119–H128": 2.94, "N121–Si95": 4.22, "Si95–H119": 1.49, "N121–H128": 1.01}, "bonded_neighbours_Å": {"Si95": "H119 1.49, C83 1.88, C80 1.88, C79 1.88", "H119": "Si95 1.49", "N121": "H129 1.01, H128 1.01, C122 1.39", "H128": "N121 1.01"}, "bader_charges_e": {"Si95": 2.87, "H119": -0.69, "N121": -1.17, "H128": 0.39, "sum over the atoms from the gas": 0.01}, "gap_eV": {"r²SCAN+rVV10": 2.27, "HSE06-D3(BJ)": 2.94}, "dipole_e_Å": -0.86}, {"state": "the saddle", "is": "a saddle", "energy_eV": 1.59, "lengths_Å": {"H119–H128": 1.15, "N121–Si95": 1.9, "Si95–H119": 2.46, "N121–H128": 1.15}, "angles_deg": {"Si95–H119–H128": 61, "N121–H128–H119": 153, "H119–Si95–N121": 60, "H128–N121–Si95": 86}, "imaginary_wavenumber_per_cm": 413, "bonded_neighbours_Å": {"Si95": "C83 1.85, C80 1.86, C79 1.86, N121 1.90", "H119": "Si91 1.86", "N121": "H129 1.02, H128 1.15, C122 1.45, Si95 1.90", "H128": "N121 1.15"}, "bader_charges_e": {"Si95": 2.94, "H119": -0.57, "N121": -1.42, "H128": 0.41}, "gap_eV": {"r²SCAN+rVV10": 2.62, "HSE06-D3(BJ)": 3.21}, "dipole_e_Å": -0.59, "other_bonds_since_the_reactants": "Si91–H119 formed"}, {"state": "the path's end", "is": "a minimum", "energy_eV": -0.33, "lengths_Å": {"H119–H128": 0.74, "N121–Si95": 1.74, "Si95–H119": 5.3, "N121–H128": 3.36}, "bonded_neighbours_Å": {"Si95": "N121 1.74, C79 1.88, C80 1.88, C83 1.89", "H119": "H128 0.74", "N121": "H129 1.01, C122 1.42, Si95 1.74", "H128": "H119 0.74"}, "bader_charges_e": {"Si95": 2.98, "H119": -0.01, "N121": -1.58, "H128": 0.01}, "gap_eV": {"r²SCAN+rVV10": 2.68, "HSE06-D3(BJ)": 3.33}, "dipole_e_Å": -0.92}, {"state": "the surface after the step", "is": "a minimum", "lengths_Å": {"N121–Si95": 1.74}, "bonded_neighbours_Å": {"Si95": "N121 1.74, C79 1.88, C80 1.88, C83 1.89", "N121": "H129 1.01, C122 1.42, Si95 1.74"}, "bader_charges_e": {"Si95": 2.99, "N121": -1.58}, "gap_eV": {"r²SCAN+rVV10": 2.67, "HSE06-D3(BJ)": 3.32}, "band_edges_from_the_vacuum_eV": {"r²SCAN+rVV10": {"highest_filled": -5.75, "lowest_empty": -3.08}, "HSE06-D3(BJ)": {"highest_filled": -6.2, "lowest_empty": -2.88}}, "dipole_e_Å": -0.92}, {"state": "the leaving gas", "is": "a molecule of H₂", "lengths_Å": {"H119–H128": 0.74}, "bonded_neighbours_Å": {"H119": "H128 0.74", "H128": "H119 0.74"}, "bader_charges_e": {"H119": 0.0, "H128": 0.0}, "homo_lumo_gap_eV": {"r²SCAN+rVV10": 10.91, "HSE06-D3(BJ)": 11.49}}], "vibrations_at_its_top": {"method": "r²SCAN+rVV10, harmonic, with imaginary wavenumbers written as negative", "moving_atoms": "C6H9NSi2", "zero_point_energy_less_the_reactants_eV": -0.07, "wavenumbers_per_cm": [3396, 3189, 3181, 3174, 3167, 3160, 2101, 1895, 1637, 1635, 1565, 1531, 1515, 1488, 1380, 1366, 1272, 1226, 1211, 1199, 1183, 1108, 1051, 1035, 1014, 1006, 986, 930, 852, 836, 823, 776, 725, 714, 662, 631, 613, 576, 556, 504, 483, 432, 417, 405, 392, 343, 325, 192, 173, 115, 81, 44, 36, -364]}, "positions_Å": {"the saddle": "C79 4.45 4.61 14.70; C80 4.45 7.69 14.73; C83 7.13 6.15 14.67; Si91 2.67 4.66 15.40; Si95 5.36 6.15 15.24; H119 3.24 6.08 16.47; N121 5.37 5.88 17.12; C122 5.80 6.72 18.22; C123 7.02 6.47 18.84; C124 7.42 7.27 19.90; C125 6.60 8.31 20.35; C126 5.38 8.52 19.73; C127 4.97 7.73 18.67; H128 4.22 5.90 17.04; H129 5.67 4.92 17.28; H130 7.66 5.68 18.48; H131 8.38 7.09 20.38; H132 6.92 8.93 21.17; H133 4.73 9.32 20.08; H134 4.01 7.89 18.20", "the surface after the step": "C79 4.44 4.61 14.67; C80 4.45 7.69 14.70; C83 7.09 6.15 14.68; Si95 5.31 6.14 15.33; N121 5.18 5.90 17.05; C122 5.66 6.57 18.20; C123 6.69 6.02 18.96; C124 7.15 6.65 20.11; C125 6.59 7.86 20.51; C126 5.54 8.40 19.78; C127 5.06 7.75 18.65; H129 5.09 4.91 17.25; H130 7.14 5.08 18.64; H131 7.96 6.21 20.68; H132 6.95 8.36 21.40; H133 5.07 9.32 20.10; H134 4.21 8.14 18.11"}}], "rates": {"about": "Rates are by transition-state theory, from each named method's energies on r²SCAN+rVV10's structures, with a value for each temperature. The spread is the range of the methods' logarithms. rev-vdW-DF2 and optB88-vdW are close kin, so their agreement shows little. Gases are ideal, with their translation, rigid rotation, symmetry number and spin. Calculated vibrations are r²SCAN+rVV10's harmonic ones, of the whole molecule and of the surface's light atoms that it engages. A small imaginary one counts as real, and any under 50 cm⁻¹ is raised to that. Every site is taken to cover 0.2 nm², to match the calculated one, to ignore its neighbours and to trap each molecule that strikes it while it's empty. Desorption follows from that by detailed balance. “At once” marks a constant over kT/h, about 10¹³ s⁻¹, where this theory fails and no spread is given. A reaction's rate is how fast an unreacted site is converted for good, if that were its only reaction. A product can fall back until its by-product leaves, or until a further step uses it up, which is assumed to take a second. Only the time that a site spends unreacted is counted, so a rate can exceed that step's. The rate includes the wait for a molecule, so it can't exceed the collisions, and methods that all reach that limit may still differ on the barrier. Tunnelling, other conformers and a weakly bound molecule's free gliding are left out, so the spread isn't the whole error. These are single steps on an ideal face, and not rates of growth.", "celsius": [150, 250, 350, 450], "gas_pressure_Pa": 10, "log10_collisions_with_a_site_per_second": [4.4, 4.4, 4.3, 4.3], "the_whole_molecule": {"vibrations": "calculated", "entropy_of_adsorption_J_per_mol_K_at_250_C_and_1_bar": -157, "desorption": {"log10_prefactor_per_second_at_250_C": 16.4, "arrhenius_activation_energy_eV_at_250_C": {"r²SCAN+rVV10": 0.35, "optB88-vdW": 0.46, "HSE06-D3(BJ)": 0.47, "ωB97M-V": 0.46}, "log10_rate_constant_per_second": {"r²SCAN+rVV10": [12.2, 13.0, "at once", "at once"], "rev-vdW-DF2": [12.6, "at once", "at once", "at once"], "optB88-vdW": [10.8, 11.9, 12.6, 13.1], "HSE06-D3(BJ)": [10.7, 11.8, 12.5, 13.0], "ωB97M-V": [10.9, 12.0, 12.7, 13.1], "spread": [1.9, null, null, null]}}, "log10_share_of_sites_taken_if_it_did_not_react": {"r²SCAN+rVV10": [-7.8, -8.6, -9.2, -9.6], "rev-vdW-DF2": [-8.1, -8.9, -9.4, -9.8], "optB88-vdW": [-6.4, -7.5, -8.3, -8.8], "HSE06-D3(BJ)": [-6.3, -7.4, -8.2, -8.7], "ωB97M-V": [-6.5, -7.6, -8.3, -8.8], "spread": [1.8, 1.5, 1.2, 1.1]}}, "reactions": [{"equation": "Si–H* + aniline → Si–NHPh* + H₂", "vibrations": "calculated", "over_its_transition_state_from_the_bound_molecule": {"log10_prefactor_per_second_at_250_C": 11.3, "arrhenius_activation_energy_eV_at_250_C": {"r²SCAN+rVV10": 1.94, "rev-vdW-DF2": 1.91, "optB88-vdW": 2.04, "HSE06-D3(BJ)": 1.85, "ωB97M-V": 2.08}, "log10_rate_constant_per_second": {"r²SCAN+rVV10": [-11.8, -7.4, -4.4, -2.2], "rev-vdW-DF2": [-11.5, -7.1, -4.2, -2.1], "optB88-vdW": [-13.0, -8.4, -5.2, -3.0], "HSE06-D3(BJ)": [-10.8, -6.6, -3.7, -1.6], "ωB97M-V": [-13.5, -8.7, -5.5, -3.2], "spread": [2.7, 2.1, 1.8, 1.6]}}, "log10_reverse_rate_constant_per_second": {"r²SCAN+rVV10": [-13.9, -9.5, -6.5, -4.4], "rev-vdW-DF2": [-13.8, -9.4, -6.5, -4.4], "optB88-vdW": [-15.3, -10.7, -7.5, -5.3], "HSE06-D3(BJ)": [-12.7, -8.6, -5.8, -3.7], "ωB97M-V": [-15.9, -11.1, -7.9, -5.6], "spread": [3.2, 2.5, 2.1, 1.9]}, "desorption_of_its_by_product": {"log10_prefactor_per_second_at_250_C": 11.8, "log10_rate_constant_per_second": {"r²SCAN+rVV10": [12.3, 12.3, 12.2, 12.1], "rev-vdW-DF2": [12.2, 12.2, 12.1, 12.0], "optB88-vdW": [12.0, 12.0, 11.9, 11.9], "HSE06-D3(BJ)": [12.1, 12.0, 12.0, 11.9], "ωB97M-V": [12.1, 12.1, 12.0, 12.0], "spread": [0.3, 0.3, 0.3, 0.2]}}, "log10_chance_that_a_colliding_molecule_reacts_before_it_leaves": {"r²SCAN+rVV10": [-24.0, -20.4, -18.0, -16.1], "rev-vdW-DF2": [-24.0, -20.4, -18.0, -16.2], "optB88-vdW": [-23.8, -20.3, -17.8, -16.0], "HSE06-D3(BJ)": [-21.5, -18.4, -16.2, -14.7], "ωB97M-V": [-24.4, -20.7, -18.2, -16.3], "spread": [2.9, 2.3, 2.0, 1.6]}, "log10_rate_per_site_per_second": {"r²SCAN+rVV10": [-19.6, -16.1, -13.6, -11.8], "rev-vdW-DF2": [-19.6, -16.1, -13.6, -11.8], "optB88-vdW": [-19.4, -15.9, -13.5, -11.7], "HSE06-D3(BJ)": [-17.1, -14.0, -11.9, -10.4], "ωB97M-V": [-19.9, -16.3, -13.8, -12.0], "spread": [2.8, 2.3, 1.9, 1.6]}}]}, "notes_on_the_results": {"doubts": ["It ends on a hexagonally stacked bilayer, which is one of this polytype's two sorts of terrace."]}, "run_times": ["placing of the adsorbate's starts, by geometry alone: 4 s on 4 vCPUs (AMD EPYC).", "relaxations with a learned potential, and not DFT, 2 runs (134 atoms): 3 to 45 s each on one shared H100.", "anneals by molecular dynamics, and relaxations with a learned potential, and not DFT, 2 runs (132 to 134 atoms): 34 s each on one shared H100.", "search for poses with the learned potential PET-MAD-S 1.6.0 and D3 (134 atoms): 1,261 s on 16 vCPUs (Intel Xeon).", "r²SCAN+rVV10 relaxation, with the learned potential PET-MAD choosing the steps, 10 runs (120 to 134 atoms): 34 to 128 s each on 16 vCPUs (AMD EPYC, Intel Xeon).", "r²SCAN+rVV10 single point, with a search for lower electronic states, 8 runs (120 to 134 atoms): 39 to 65 s each on 16 vCPUs (AMD EPYC).", "r²SCAN+rVV10 relaxation of a molecule in the DFT code, with the learned potential PET-MAD choosing the steps, 2 runs (2 to 14 atoms): 20 to 25 s each on 8 vCPUs (AMD EPYC, Intel Xeon).", "r²SCAN+rVV10 single point of a molecule in the DFT code, with a search for lower electronic states, 2 runs (2 to 14 atoms): 19 to 47 s each on 8 vCPUs (AMD EPYC, Intel Xeon).", "search for the step's paths with the learned potential PET-MAD and D3(BJ) (134 atoms): 3,299 s on 16 vCPUs (Intel Xeon).", "first guesses at the step's saddles with the learned potential PET-MAD and D3(BJ) (134 atoms): 411 s on 16 vCPUs (AMD EPYC).", "searches for saddles and their ends with a learned potential, and not DFT, 3 runs (134 atoms): 31 to 177 s each on one shared H100.", "turning groups about their bonds, with no energies: 4 s on 4 vCPUs (AMD EPYC).", "checks of the proposed structures with the learned potential PET-MAD and D3(BJ) (134 atoms): 181 s on 8 vCPUs (Intel Xeon).", "r²SCAN+rVV10 search for saddles and their ends in the DFT code, with the learned potential PET-MAD choosing the steps (134 atoms): 707 s on 32 vCPUs (Intel Xeon).", "rev-vdW-DF2 single point of a molecule in the DFT code, with a search for lower electronic states, 2 runs (2 to 14 atoms): 16 to 17 s each on 8 vCPUs (AMD EPYC, Intel Xeon).", "optB88-vdW single point of a molecule in the DFT code, with a search for lower electronic states, 2 runs (2 to 14 atoms): 14 to 16 s each on 8 vCPUs (AMD EPYC, Intel Xeon).", "HSE06-D3(BJ) single point of a molecule in the DFT code, with a search for lower electronic states, 2 runs (2 to 14 atoms): 14 to 32 s each on 8 vCPUs (AMD EPYC, Intel Xeon).", "ωB97M-V single point of a molecule in the DFT code, with a search for lower electronic states, 2 runs (2 to 14 atoms): 42 to 78 s each on 8 vCPUs (AMD EPYC, Intel Xeon).", "rev-vdW-DF2 single point, with a search for lower electronic states, 2 runs (120 to 134 atoms): 51 to 56 s each on 16 vCPUs (AMD EPYC).", "optB88-vdW single point, with a search for lower electronic states, 2 runs (120 to 134 atoms): 48 to 62 s each on 16 vCPUs (Intel Xeon).", "HSE06-D3(BJ) single point, with a search for lower electronic states, 2 runs (120 to 134 atoms): 92 to 124 s each on 16 vCPUs (AMD EPYC).", "ωB97M-V single point, with a search for lower electronic states, 2 runs (120 to 134 atoms): 429 to 848 s each on 16 vCPUs (AMD EPYC, Intel Xeon).", "rev-vdW-DF2 single points on 4 structures in the DFT code, with a search for lower electronic states (134 atoms): 408 s on 16 vCPUs (Intel Xeon).", "optB88-vdW single points on 4 structures in the DFT code, with a search for lower electronic states (134 atoms): 173 s on 16 vCPUs (AMD EPYC).", "HSE06-D3(BJ) single points on 4 structures in the DFT code, with a search for lower electronic states (134 atoms): 513 s on 16 vCPUs (AMD EPYC).", "ωB97M-V single points on 4 structures in the DFT code, with a search for lower electronic states (134 atoms): 1,236 s on 16 vCPUs (AMD EPYC).", "r²SCAN+rVV10 force constants by finite differences in the DFT code, 8 runs (120 to 134 atoms): 76 to 1,563 s each on 16 vCPUs (AMD EPYC, Intel Xeon).", "r²SCAN+rVV10 force constants by finite differences in the DFT code, 2 runs (2 to 14 atoms): 43 to 442 s each on 8 vCPUs (AMD EPYC, Intel Xeon)."]}